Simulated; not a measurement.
{"formula": "SnHPO3", "space_group": "Cc", "property": "one free layer's structure and bands, and the energy to peel it off the crystal", "method": {"name": "r²SCAN+rVV10, with HSE06 for the gap that is marked so", "program": "dft", "known_error": "In our tests its exfoliation energies lay within the wide scatter of measurements for three crystals and 35% under the one measurement for a fourth, the gaps of 11 monolayers were on average a fifth narrower than tunnelling spectra give on a substrate (which itself narrows them), and the ionisation energies of three dichalcogenides were within 0.15 eV of the usual values on a substrate, so that with the narrow gaps their affinities came out 0.4 to 0.6 eV too large, while wide-gap BN's ionisation energy was 1.5 eV too small. Those tests were all without HSE06."}, "notes": ["Here k is in the reciprocal vectors of the layer's cell.", "The layer's other figures leave out spin–orbit coupling.", "The shortest contact between the crystal's layers is H–H.", "The layer was relaxed with about 14 Å of vacuum between its images, keeping its symmetry, and wasn't tested for distortions or unstable vibrations. Its cell is converged to about 0.3% by its stress, with any steps made between relaxations in fixed cells.", "The space group and the ground state are the bulk crystal's, as are the sizes of the errors in the later notes, though their warnings about the method hold for the layer too.", "The remaining notes are on the crystal's structure and ground state.", "The gap in r²SCAN+rVV10 is typically 20 to 30% too narrow, by our tests."], "caution": "Some of these results are doubtful; see the notes after them.", "structure": {"free_layer": {"layer_group_in_its_standard_setting": "p11a", "cell": {"a": 4.568, "b": 6.091, "gamma": 97.85}, "columns": ["element", "x", "y", "height_Å"], "atoms": [["Sn", 0.011, 0.4938, -1.389], ["Sn", 0.011, 0.9938, 1.389], ["H", 0.489, 0.0399, -2.31], ["H", 0.489, 0.5399, 2.31], ["P", 0.5704, 0.8894, -1.363], ["P", 0.5704, 0.3895, 1.363], ["O", 0.7163, 0.7182, -2.134], ["O", 0.2848, 0.7859, -0.653], ["O", 0.7742, 0.0314, -0.394], ["O", 0.7742, 0.5314, 0.394], ["O", 0.2848, 0.2859, 0.653], ["O", 0.7163, 0.2182, 2.134]], "relaxed_in": "r²SCAN+rVV10"}, "bulk_crystal": {"cell": {"a": 7.053, "b": 12.112, "c": 4.649, "beta": 122.48}, "sites": [["Sn", "4a", 0, 0.1333, 0], ["H", "4a", 0.055, 0.44, 0.5662], ["P", "4a", 0.3983, 0.1381, 0.8413], ["O", "4a", 0.0363, 0.2803, 0.2772], ["O", "4a", 0.2231, 0.0745, 0.5239], ["O", "4a", 0.2953, 0.1937, 0.0248]], "relaxed_in": "r²SCAN+rVV10", "starting_structure": "a measured one from the Crystallography Open Database"}}, "values": {"exfoliation_energy_meV_per_Å2": 21.5, "exfoliation_energy_meV_per_atom": 50, "layer_band_gap_eV": 4.48, "layer_gap_is_direct": null, "layer_least_direct_gap_eV": 4.56, "layer_least_direct_gap_at": "k = (0.5, 0)", "layer_band_gap_hse06_eV": 5.17, "layer_band_gap_with_spin_orbit_eV": 4.43, "layer_ionisation_energy_eV": 6.39, "layer_electron_affinity_eV": 1.91, "layer_magnetic_order": "none", "layer_thickness_between_outermost_nuclei_Å": 4.62, "layer_strain_when_freed_percent": {"least": -1.8, "greatest": 1.4}, "layer_spacing_in_the_crystal_Å": 6.06, "shortest_contact_between_layers_Å": 2.74}, "ground_state": {"method": "r²SCAN+rVV10", "program": "dft", "energy_above_hull_meV_per_atom": 6, "magnetic_order": "none"}, "notes_on_the_results": {"notes": ["The layer's gap comes out indirect, with its valence top at a point near k = (0.27, 0.15) and its conduction bottom at a point near k = (0.52, −0.28), but by under 0.1 eV, too little for the method to settle.", "In HSE06, by the DFT code, at the same positions and without spin–orbit coupling, the layer's gap is 5.17 eV, indirect by 0.10 eV. The crystal's gap in HSE06 is 4.41 eV.", "In the DFT code's r²SCAN+rVV10, the layer's gap is 4.43 eV with spin–orbit coupling and 4.48 eV without."]}, "run_times": {"this_property": ["r²SCAN+rVV10 single point, 13 runs (12 atoms): from 15 s (16 k-points, cell with vacuum) to 28 s (100 k-points) on 4 vCPUs (AMD EPYC), summing to 3.9 min.", "r²SCAN+rVV10 single point, 2 runs (12 atoms, 100 k-points): 7 to 9 s each on 16 vCPUs (AMD EPYC).", "r²SCAN+rVV10 relaxation in a fixed cell, 9 runs (12 atoms): from 10 s to 13 s (both of those: 20 k-points, cell with vacuum, 6 steps) on 16 vCPUs (AMD EPYC), summing to 1.7 min.", "r²SCAN+rVV10 single point with band energies, 6 runs (12 atoms, 20 k-points, cell with vacuum): from 11 s (bands at 47 k-points) to 20 s (bands at 62 k-points) on 16 vCPUs (AMD EPYC), summing to 90 s.", "HSE06 single point with band energies, 2 runs (12 atoms): 17 s (36 k-points, bands at 5 k-points) and 22 s (12 k-points, bands at 2 k-points, cell with vacuum) on 16 vCPUs (AMD EPYC).", "r²SCAN+rVV10+SOC single point with band energies (12 atoms, 16 k-points, bands at 17 k-points, cell with vacuum): 29 s on 16 vCPUs (AMD EPYC).", "Together these used 89 vCPU-minutes."]}}